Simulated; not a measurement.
{"material": "amorphous SiO₂/largely crystalline HfO₂ with an oxide layer of Ta", "family": "dipole layers between amorphous silica and largely crystalline hafnia", "design": {"dopant": "Ta", "codopant": null, "share": 50}, "added_cations_1e14_per_cm2": {"Ta": 7.26}, "method": "Learned potentials made this structure. NEP89 quenched the two films, and PET-MAD relaxed them, and then, with every mass set to 25 u, melted the middle of the stack at 5000 K, held it at 3200 K for 4.5 ps, cooled it to 1400 K in 9 ps and then to 100 K, and relaxed it. r²SCAN at 500 eV (PAW, Γ point, dipole correction) then relaxed it for up to 12 steps, towards 0.12 eV/Å. Atoms tagged 0 stayed where the potentials put them, and those tagged 2 moved as one body. The undoped stacks' and crystalline oxides' values were calculated beforehand in the DFT code, with the same PAW files. A threshold shift is the vacuum step of a blank, which is the same stack with a layer of HfO₂, less this stack's.", "check_against_measurements": "This method missed its check: for six elements, differences between mean shifts were 0.32 V off, where 0.25 was allowed and predicting no change gives 0.44. That supports a large change's direction, and not its size. The other quantities are unchecked.", "limits": "There is no silicon channel, gate metal or fixed charge, and the layer was put at the interface by hand. The potentials have no explicit long-range electrostatics. PET-MAD's energies favour large dipoles more than r²SCAN's do, so it probably exaggerates differences between layers. The slab's free faces can set its gap. The melt's height is fixed by an assumed volume for each oxide, which the added thickness mostly repeats.", "note": "This is one small glass. Its step scatters from glass to glass by 0.6 to 1.2 V, depending on the layer, so only the mean of many is a prediction. A state's shares are as the DFT code divides it among the atoms, and another division would give other shares.", "zero_of_the_shifts": "The blank only adds HfO₂ to HfO₂, which should shift nothing, yet its vacuum step lies 0.26 ± 0.05 V from that of the stack with no layer, for an unknown cause. So the zero of these shifts is unsure by about that much, and those from the blank were mostly more negative than the measured ones. This layer's mean shift is negative from the blank and positive from the stack with no layer, so the calculation doesn't show which way it moves a threshold.", "threshold_shift_of_all_cells_V": {"mean": -0.119, "standard_error": 0.067, "cells": 127, "mean_from_the_stack_with_no_layer": 0.142}, "r2SCAN": {"vacuum_step_hafnia_less_silica_eV": -0.85, "slab_gap_eV": 4.051, "highest_filled_state_shares": {"O": 0.95, "Si": 0.0, "Hf": 0.05, "Ta": 0.0}, "lowest_empty_state_shares": {"O": 0.34, "Si": 0.01, "Hf": 0.05, "Ta": 0.6}, "threshold_shift_V": -0.777, "largest_force_left_eV_per_angstrom": 0.075, "dopants": {"Ta": {"effective_coordination_number": 4.8, "oxygen_bond_angstrom": 1.91, "share_of_its_oxygens_on_Si": 0.32, "share_of_its_oxygens_on_Hf": 0.48}}, "Si_O_Si_bridges": 43, "oxygens_on_one_Si": 10, "O_O_bonds": 0}, "structure_from_the_learned_potentials": {"cell_angstrom": [10.5, 10.5, 30.0], "elements": "O O O Si O Si Si Si O O O O O O Si O Si Si O O O O O O Si O Si O O Si Si Si O Si O O O Si Si O O O O O O O O Si O O O Si O Si O O O O O O Si O Si O Si O Si O Si O Si O O O O O O O Hf O O O O O O Hf Hf Hf O Hf O Hf O O Hf O O O O O O O O O O Hf O O Hf O O O O Hf O Hf Hf O O O O Hf O Hf O O Hf O O O Hf Hf O O Hf Hf Hf Hf O Hf Hf O O Hf Ta O O Ta Ta O O O Ta Ta O O Ta O O O O O O O O O O O O Ta Ta O", "tags": "1010001111111110011110001100010101011111001110111010111000000010011100001121121121221222111112221212112112221122111122222121122111112122222122211111111111111111111111111111", "positions_angstrom": [[5.65, 7.658, 11.429], [4.009, 0.845, 5.889], [1.519, 0.903, 12.624], [4.506, 9.771, 6.004], [3.148, 3.468, 6.356], [2.521, 4.906, 6.953], [4.182, 4.897, 9.748], [8.985, 2.964, 9.382], [4.139, 1.44, 13.045], [0.845, 5.194, 10.378], [9.446, 1.702, 12.562], [5.455, 2.359, 15.14], [1.649, 7.676, 9.553], [9.084, 7.115, 12.722], [5.309, 2.447, 13.512], [4.399, 2.02, 8.249], [7.486, 9.611, 6.196], [3.614, 2.194, 9.726], [3.17, 9.469, 12.55], [3.404, 0.872, 10.645], [5.793, 9.635, 13.073], [7.993, 0.663, 6.054], [10.472, 0.589, 6.439], [8.596, 8.468, 5.781], [6.205, 9.168, 11.549], [7.894, 6.836, 10.358], [9.773, 7.464, 6.337], [3.448, 8.718, 5.293], [9.188, 4.302, 8.466], [3.047, 0.568, 12.225], [3.411, 1.947, 6.952], [8.706, 7.865, 11.334], [0.634, 7.739, 5.448], [0.471, 2.061, 13.097], [2.069, 1.305, 7.61], [9.983, 8.381, 10.551], [3.955, 6.705, 13.206], [5.933, 9.165, 14.635], [1.05, 3.608, 10.684], [7.898, 2.936, 10.603], [2.666, 6.396, 6.245], [0.243, 10.16, 8.834], [7.823, 9.177, 11.645], [2.184, 2.984, 9.713], [1.101, 3.376, 12.298], [9.349, 5.873, 6.264], [5.85, 9.794, 10.048], [1.814, 6.472, 10.642], [1.456, 7.06, 12.125], [8.902, 1.745, 8.332], [4.442, 3.401, 10.38], [9.834, 4.478, 6.978], [5.749, 5.266, 9.962], [8.19, 2.679, 12.204], [10.321, 2.731, 10.205], [1.863, 9.152, 7.133], [10.144, 7.732, 7.914], [6.03, 9.548, 5.423], [9.42, 3.087, 6.173], [0.948, 4.583, 7.127], [9.185, 1.55, 6.732], [3.348, 5.159, 8.31], [6.283, 6.73, 10.253], [7.209, 9.273, 7.758], [2.166, 7.961, 6.019], [6.765, 2.204, 12.828], [0.282, 8.523, 9.175], [8.718, 4.048, 12.97], [1.078, 0.036, 7.494], [4.611, 9.432, 7.602], [5.838, 8.989, 8.556], [5.655, 7.423, 8.945], [9.602, 5.998, 15.249], [4.697, 4.989, 15.912], [1.67, 4.35, 24.655], [1.132, 8.783, 14.474], [9.692, 6.034, 18.994], [4.109, 0.841, 24.705], [6.308, 4.339, 19.369], [7.686, 7.373, 17.144], [1.705, 2.603, 22.698], [1.38, 6.754, 17.74], [1.669, 0.85, 24.651], [6.922, 7.844, 24.656], [0.856, 0.838, 20.919], [5.546, 4.344, 23.182], [0.298, 4.346, 23.179], [8.215, 6.093, 24.279], [5.283, 4.58, 21.084], [8.202, 2.41, 20.896], [0.665, 9.361, 19.223], [4.22, 6.288, 20.592], [5.282, 6.07, 18.892], [4.112, 4.343, 24.706], [5.546, 0.842, 23.182], [9.359, 0.846, 24.707], [7.259, 4.917, 17.672], [1.707, 9.594, 22.697], [9.816, 2.428, 19.775], [9.362, 4.345, 24.705], [2.67, 7.64, 20.326], [5.377, 7.939, 21.089], [9.678, 2.597, 22.889], [5.6, 0.605, 21.112], [5.758, 7.557, 14.941], [8.213, 9.592, 24.281], [9.683, 9.598, 22.892], [4.43, 2.592, 22.892], [9.96, 0.432, 19.252], [0.311, 4.59, 21.046], [6.956, 6.095, 22.696], [9.681, 6.095, 22.886], [4.668, 7.931, 17.365], [5.838, 6.388, 16.897], [7.888, 7.832, 20.35], [9.069, 5.539, 17.159], [8.212, 2.594, 24.282], [4.431, 9.592, 22.889], [6.958, 9.589, 22.698], [6.921, 4.347, 24.652], [1.671, 7.843, 24.649], [4.737, 1.48, 19.486], [1.707, 6.091, 22.693], [1.185, 6.317, 19.761], [9.915, 3.795, 16.889], [4.432, 6.092, 22.889], [0.295, 0.848, 23.182], [4.771, 3.46, 18.302], [2.564, 2.962, 15.979], [7.97, 4.466, 20.58], [2.056, 9.606, 20.522], [1.489, 2.978, 20.33], [9.363, 7.843, 24.702], [3.309, 2.259, 20.465], [0.298, 7.844, 23.177], [5.55, 7.842, 23.182], [2.962, 6.092, 24.278], [2.961, 2.594, 24.28], [4.111, 7.842, 24.706], [8.87, 6.293, 20.872], [2.963, 9.591, 24.28], [6.955, 2.593, 22.699], [6.918, 0.843, 24.652], [6.782, 9.484, 20.459], [5.292, 5.684, 13.942], [6.72, 5.847, 12.762], [8.358, 9.967, 18.322], [2.434, 7.948, 13.442], [8.421, 5.689, 13.796], [4.803, 3.975, 13.298], [3.311, 5.871, 10.709], [6.716, 2.359, 19.569], [8.403, 9.029, 16.758], [4.306, 3.03, 16.497], [10.369, 0.945, 17.276], [4.312, 1.269, 17.364], [4.321, 9.744, 17.452], [0.425, 2.229, 14.699], [2.679, 7.091, 15.245], [2.446, 9.489, 16.973], [7.441, 9.565, 15.217], [3.425, 10.289, 19.302], [2.649, 4.997, 20.036], [10.097, 8.496, 16.481], [5.813, 10.002, 18.699], [4.903, 9.946, 15.592], [7.062, 5.46, 15.158], [8.399, 0.392, 20.687], [0.095, 7.471, 21.088], [0.696, 2.486, 16.65], [1.508, 8.038, 16.355], [1.531, 2.796, 18.35]]}, "structure_after_r2SCAN": {"cell_angstrom": [10.5, 10.5, 30.0], "elements": "O O O Si O Si Si Si O O O O O O Si O Si Si O O O O O O Si O Si O O Si Si Si O Si O O O Si Si O O O O O O O O Si O O O Si O Si O O O O O O Si O Si O Si O Si O Si O Si O O O O O O O Hf O O O O O O Hf Hf Hf O Hf O Hf O O Hf O O O O O O O O O O Hf O O Hf O O O O Hf O Hf Hf O O O O Hf O Hf O O Hf O O O Hf Hf O O Hf Hf Hf Hf O Hf Hf O O Hf Ta O O Ta Ta O O O Ta Ta O O Ta O O O O O O O O O O O O Ta Ta O", "tags": "1010001111111110011110001100010101011111001110111010111000000010011100001121121121221222111112221212112112221122111122222121122111112122222122211111111111111111111111111111", "positions_angstrom": [[5.721, 7.698, 11.41], [4.009, 0.845, 5.889], [1.578, 0.959, 12.631], [4.506, 9.771, 6.004], [3.148, 3.468, 6.356], [2.521, 4.906, 6.953], [4.22, 4.919, 9.728], [9.0, 2.965, 9.375], [4.19, 1.525, 13.015], [0.898, 5.215, 10.289], [9.499, 1.731, 12.509], [5.481, 2.522, 15.091], [1.703, 7.692, 9.494], [9.104, 7.215, 12.668], [5.354, 2.546, 13.466], [4.399, 2.02, 8.249], [7.486, 9.611, 6.196], [3.64, 2.214, 9.718], [3.223, 9.526, 12.523], [3.44, 0.898, 10.637], [5.82, 9.769, 12.952], [7.993, 0.663, 6.054], [10.472, 0.589, 6.439], [8.596, 8.468, 5.781], [6.238, 9.225, 11.478], [7.936, 6.879, 10.292], [9.773, 7.464, 6.337], [3.448, 8.718, 5.293], [9.188, 4.302, 8.466], [3.102, 0.626, 12.222], [3.411, 1.947, 6.952], [8.732, 7.922, 11.266], [0.634, 7.739, 5.448], [0.516, 2.125, 13.037], [2.069, 1.305, 7.61], [10.051, 8.384, 10.531], [3.986, 6.78, 13.137], [5.922, 9.336, 14.524], [1.083, 3.633, 10.617], [7.929, 2.962, 10.6], [2.666, 6.396, 6.245], [0.243, 10.16, 8.834], [7.857, 9.249, 11.524], [2.211, 2.99, 9.658], [1.154, 3.422, 12.226], [9.349, 5.873, 6.264], [5.826, 9.831, 10.001], [1.859, 6.489, 10.587], [1.478, 7.065, 12.06], [8.902, 1.745, 8.332], [4.455, 3.427, 10.376], [9.834, 4.478, 6.978], [5.793, 5.271, 9.934], [8.244, 2.721, 12.197], [10.359, 2.74, 10.157], [1.863, 9.152, 7.133], [10.144, 7.732, 7.914], [6.03, 9.548, 5.423], [9.42, 3.087, 6.173], [0.948, 4.583, 7.127], [9.185, 1.55, 6.732], [3.348, 5.159, 8.31], [6.325, 6.738, 10.242], [7.209, 9.273, 7.758], [2.166, 7.961, 6.019], [6.82, 2.251, 12.826], [0.322, 8.526, 9.148], [8.792, 4.087, 12.939], [1.078, 0.036, 7.494], [4.611, 9.432, 7.602], [5.838, 8.989, 8.556], [5.655, 7.423, 8.945], [9.684, 6.182, 15.14], [4.753, 5.182, 15.769], [1.636, 4.622, 24.498], [1.099, 8.863, 14.322], [9.644, 6.265, 18.896], [4.075, 1.113, 24.548], [6.284, 4.572, 19.235], [7.669, 7.63, 17.011], [1.672, 2.876, 22.541], [1.271, 6.933, 17.602], [1.635, 1.122, 24.494], [6.888, 8.117, 24.499], [0.83, 1.092, 20.775], [5.513, 4.616, 23.025], [0.265, 4.619, 23.022], [8.181, 6.365, 24.122], [5.252, 4.847, 20.937], [8.176, 2.67, 20.762], [0.628, 9.621, 19.077], [4.19, 6.547, 20.443], [5.24, 6.293, 18.744], [4.078, 4.615, 24.549], [5.513, 1.114, 23.026], [9.326, 1.118, 24.55], [7.269, 5.179, 17.579], [1.674, 9.867, 22.54], [9.792, 2.684, 19.647], [9.329, 4.617, 24.548], [2.625, 7.889, 20.175], [5.339, 8.21, 20.926], [9.644, 2.87, 22.732], [5.562, 0.858, 20.949], [5.786, 7.724, 14.808], [8.179, 9.865, 24.124], [9.649, 9.87, 22.735], [4.396, 2.865, 22.735], [9.92, 0.688, 19.117], [0.289, 4.849, 20.901], [6.923, 6.368, 22.539], [9.647, 6.368, 22.729], [4.637, 8.142, 17.22], [5.841, 6.618, 16.783], [7.846, 8.093, 20.193], [9.074, 5.807, 17.052], [8.178, 2.867, 24.125], [4.398, 9.864, 22.732], [6.924, 9.862, 22.541], [6.888, 4.619, 24.495], [1.637, 8.116, 24.492], [4.705, 1.716, 19.319], [1.674, 6.364, 22.536], [1.141, 6.552, 19.65], [9.888, 4.036, 16.788], [4.398, 6.365, 22.732], [0.262, 1.121, 23.025], [4.748, 3.672, 18.166], [2.529, 3.249, 15.853], [7.93, 4.715, 20.461], [2.019, 9.859, 20.367], [1.468, 3.218, 20.205], [9.329, 8.115, 24.545], [3.282, 2.477, 20.317], [0.265, 8.116, 23.02], [5.516, 8.114, 23.025], [2.929, 6.364, 24.121], [2.928, 2.866, 24.124], [4.078, 8.114, 24.549], [8.808, 6.559, 20.744], [2.929, 9.864, 24.123], [6.921, 2.865, 22.542], [6.885, 1.116, 24.495], [6.748, 9.751, 20.297], [5.356, 5.789, 13.841], [6.804, 5.869, 12.66], [8.318, 10.209, 18.218], [2.443, 7.998, 13.36], [8.497, 5.765, 13.719], [4.868, 4.072, 13.195], [3.365, 5.912, 10.677], [6.69, 2.603, 19.43], [8.373, 9.299, 16.638], [4.272, 3.24, 16.376], [10.295, 1.187, 17.136], [4.216, 1.477, 17.202], [4.269, 9.95, 17.304], [0.43, 2.366, 14.62], [2.661, 7.214, 15.174], [2.393, 9.659, 16.832], [7.4, 9.811, 15.099], [3.395, 10.503, 19.144], [2.624, 5.247, 19.895], [10.054, 8.73, 16.344], [5.776, 10.246, 18.524], [4.842, 10.113, 15.432], [7.129, 5.646, 15.069], [8.37, 0.656, 20.559], [0.047, 7.735, 20.94], [0.66, 2.724, 16.547], [1.45, 8.208, 16.219], [1.527, 2.976, 18.232]]}, "run_times": ["melt and quench of 2 cells with the learned potential PET-MAD, 64 runs (172 atoms): 2,169 to 5,211 s each on 4 vCPUs (AMD EPYC, Intel Xeon).", "r²SCAN relaxation, 128 runs (172 atoms): 123 to 933 s each on 16 vCPUs (AMD EPYC, Intel Xeon).", "HSE06 single point, 4 runs (172 atoms): 501 to 856 s each on 16 vCPUs (AMD EPYC, Intel Xeon)."]}